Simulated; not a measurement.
{"step": "CHCHCCCHCHCC* + O* → CCHCCCHCHCC* + OH*", "face": "Rh(100)", "about": "Part of a network of reactions for the thermal atomic layer deposition of Rh on itself. The slab was cut from the crystal at rev-vdW-DF2's lattice (a = 3.811 Å), and is 7.6 Å thick, with its lowest 60% of atoms held. In rev-vdW-DF2 its surface energy is 14% above that of the lowest face that was tried, (111). In rev-vdW-DF2's tests of this slab with Cl, CO and an adatom, a finer k-mesh than the energies' moved an energy of adsorption by up to 0.01 eV (0.6%), a wider cell (where the site was the same) by 0.007 eV (0.4%), and more held layers by 0.02 eV (1.1%), where the percentages are of those energies' mean size.", "method": "Plane-wave PAW DFT in our DFT code. rev-vdW-DF2 made the structures and vibrations, from starts that learned potentials proposed, and r²SCAN+rVV10, optB88-vdW and RPBE are single points on those structures. optB88-vdW is close kin to rev-vdW-DF2, so their agreement shows little, and RPBE has no dispersion, so it binds large fragments too weakly. A star marks what is adsorbed. Each fragment is alone in its cell on a clean face, where a film that grows is crowded and rough. Energies are electronic, with no zero-point energy unless they say so. The slab is Rh80, with its lowest 48 atoms held, in a cell of 1.16 nm² by 25 Å, with a dipole correction. Its k-mesh is 2×2 shifted for structures and 3×3 for energies, which are extrapolated from a Gaussian smearing of 0.2 eV. Each energy had a search for lower electronic states. rev-vdW-DF2's also tested for a magnet, and the other methods have spin only where it found one. Wavenumbers are with the slab held still, so by the reduced mass the stretch of a bond to one of its atoms is too low, by up to about half where that atom is much the lighter. Reactants and products are each at their lowest found, and apart, from runs that aren't among those timed here. Atoms count as bonded within 1.22 times the sum of their covalent radii plus 0.1 Å, and hollows of different stacking aren't told apart.", "search": "The learned potential PET-MAD began 18 scans and 40 guesses with the bonds half made, and refined the lowest, which it also tried at 24 other places. Another learned potential climbed from 32 copies of the lowest tops. DFT tried 3 of the lowest paths, and a lower one may exist. Moves between sites and conformers are taken to be faster than the step. One calculator jumped between all these structures, which is the likely cause of any warning on its trajectory's energy.", "known_errors": ["Against 15 barriers of small molecules on Ru, Rh, Ir and NiAl, derived from measurements (three are those of functionals that match molecular beams, one of them RPBE), the mean absolute error was 0.41 eV (46% of the mean size) in rev-vdW-DF2, 0.50 (55%) in r²SCAN+rVV10, 0.35 (39%) in optB88-vdW and 0.16 (18%) in RPBE. On average rev-vdW-DF2 put the 7 from the gas 0.56 eV (77%) too low, the 5 splittings on the surface 0.29 eV (31%) too low and the 3 recombinations 0.28 eV (22%) too high. In rev-vdW-DF2, 29 differences between them of over 0.2 eV (0.87 on average) were 58% off, and 86% had the right sign. So rev-vdW-DF2 missed our pass mark (0.2 eV and 25%, with differences under 50% off and 85% right in sign). RPBE met it. Trends between faces are barely tested. No measured case had a halogen, a precursor or a large ligand, or was on Mo or a silicide.", "A random 162 steps were searched again on PET-MAD alone, about three times as hard and from another seed. In rev-vdW-DF2 its top was over 0.1 eV lower (about 14% of a typical barrier) in 24, and that much higher in 11. Only 10 of the lower ones were converged saddles that lead to the products, and those were at most 0.5 eV lower.", "As a test of the program alone, VASP made r²SCAN+rVV10 single points on the same structures for 1099 steps of smaller fragments without spin. Its barriers differed from our DFT code's by a mean 0.004 eV (0.6% of their mean size), and by at most 0.03."], "outcome": "The top is a saddle that was converged on DFT's forces, with a negative curvature along its mode. DFT relaxations from its two sides gave the structures before and after it. Those could stop at 0.05 eV/Å, so either may be a shelf and no true minimum.", "top_above_the_reactants_eV": {"rev-vdW-DF2": 1.26, "r²SCAN+rVV10": 1.36, "optB88-vdW": 1.27, "RPBE": 1.22, "range": "0.14 eV, 11% of their mean size (0.10 eV without RPBE)"}, "reaction_energy_eV": {"rev-vdW-DF2": 0.07, "r²SCAN+rVV10": 0.05, "optB88-vdW": 0.14, "RPBE": -0.02, "range": "0.16 eV, of values near zero (0.09 eV without RPBE)", "signs": "too near zero to tell"}, "rates": {"about": "By transition-state theory, at kT/h over the highest in free energy of the top and the two sides, with no tunnelling, diffusion or count of equivalent paths. Where two fragments meet, a constant is per site, and is to be multiplied by both coverages. The adsorbate's atoms vibrate harmonically on a rigid slab, with imaginary modes and those under 50 cm⁻¹ raised to that, which understates the entropy of what is loosely bound.", "°C": [200, 300, 400], "forward": {"rev-vdW-DF2_zero_point_change_to_the_top_eV": -0.11, "rev-vdW-DF2_prefactor_over_the_top_at_300_°C_per_s": "3.9e+12", "log10_rate_constant_per_s": {"rev-vdW-DF2": [0.3, 2.4, 4.0], "r²SCAN+rVV10": [-0.8, 1.5, 3.2], "optB88-vdW": [0.2, 2.4, 4.0], "RPBE": [0.7, 2.8, 4.3], "range": [1.5, 1.3, 1.1], "range_without_RPBE": [1.1, 0.9, 0.8]}}, "backward": {"rev-vdW-DF2_zero_point_change_to_the_top_eV": -0.12, "rev-vdW-DF2_prefactor_over_the_top_at_300_°C_per_s": "2.7e+12", "log10_rate_constant_per_s": {"rev-vdW-DF2": [1.1, 3.0, 4.4], "r²SCAN+rVV10": [-0.3, 1.9, 3.5], "optB88-vdW": [1.8, 3.6, 4.9], "RPBE": [0.5, 2.6, 4.1], "range": [2.1, 1.7, 1.4], "range_without_RPBE": [2.1, 1.7, 1.4]}}}, "in_rev-vdW-DF2": {"apart": {"CHCHCCCHCHCC*": "C to 4 Rh; C to 2 Rh (×4); C to 1 Rh", "O*": "O to 4 Rh", "CCHCCCHCHCC*": "C to 4 Rh (×2); C to 2 Rh (×3); C to 1 Rh", "OH*": "O to 2 Rh"}, "along_the_path": {"before": {"eV_against_the_top_on_the_structures_mesh": -0.76, "parting_C11–H12_Å": 1.1, "forming_H12–O13_Å": 2.41, "bonded": "C to 4 Rh; C to 2 Rh (×4); C to 1 Rh; O to 2 Rh"}, "top": {"eV_against_the_top_on_the_structures_mesh": 0.0, "parting_C11–H12_Å": 1.37, "forming_H12–O13_Å": 1.27, "bonded": "C to 4 Rh; C to 2 Rh (×4); C to 1 Rh; O to 2 Rh"}, "after": {"eV_against_the_top_on_the_structures_mesh": -0.64, "parting_C11–H12_Å": 2.49, "forming_H12–O13_Å": 0.98, "bonded": "C to 4 Rh; C to 2 Rh (×4); C to 1 Rh; O to 2 Rh"}}, "at_the_top": {"bonds_to_the_slab_Å": {"C1–Rh(s)": [1.97, 2.03, 2.25, 2.48], "C2–Rh(s)": [2.06, 2.14], "C7–Rh(s)": [2.13, 2.14], "C8–Rh(s)": [1.99, 2.08], "C9–Rh(s)": [2.49], "C11–Rh(s)": [1.98, 2.01], "O13–Rh(s)": [1.96, 2.03]}, "own_bonds_Å": {"C1–C2": 1.37, "C2–C3": 1.43, "C3–C5": 1.37, "C5–C7": 1.44, "C7–C8": 1.41, "C8–C9": 1.46, "C9–C11": 1.43, "C11–H12": 1.37}, "bader_charge_e": -1.5, "bader_charges_e": {"C1": -0.29, "C2": -0.23, "C3": 0.04, "C5": 0.02, "C7": -0.15, "C8": -0.23, "C9": -0.05, "C11": -0.38, "O13": -0.82}, "work_function_eV": {"clean": 5.37, "with_it": 4.83}, "d_band_centre_of_the_bonded_atoms_when_clean_eV": -1.69, "largest_move_of_a_slab_atom_Å": 0.31, "wavenumbers_cm-1": "1548i 112 178 214 240 282 286 338 346 363 372 387 399 416 466 482 512 523 601 624 703 739 803 849 889 939 1049 1067 1115 1126 1216 1278 1308 1392 1461 1497 3016 3061 3087", "structure_Å": "C1 0.00 0.00 1.09; C2 -0.18 -1.22 1.68; C3 -0.22 -1.98 2.88; H4 0.45 -1.75 3.72; C5 -1.12 -3.01 2.91; H6 -1.24 -3.67 3.77; C7 -1.94 -3.20 1.73; C8 -2.85 -4.25 1.48; C9 -3.34 -5.53 1.99; H10 -4.01 -5.54 2.86; C11 -2.82 -6.75 1.45; H12 -2.89 -8.07 1.78; O13 -2.92 -9.33 1.56; Rh(s) -1.59 -1.71 0.26; Rh(s) -1.46 -9.69 0.20; Rh(s) 1.20 -1.61 0.09; Rh(s) 1.24 1.14 0.07; Rh(s) -1.39 -4.33 0.01; Rh(s) -4.26 -4.23 0.07; Rh(s) -1.44 -6.94 0.05; Rh(s) -4.27 -6.91 0.07; Rh(s) -4.19 -9.65 0.10"}}, "run_times": ["a search for a fragment's poses with the learned potential PET-MAD (92 atoms): 876 s on 16 vCPUs (AMD EPYC).", "a search for a step's saddles with the learned potential PET-MAD (93 atoms): 1,546 s on 16 vCPUs (AMD EPYC).", "rev-vdW-DF2 search for a saddle and its ends in our DFT code, with the learned potential PET-MAD choosing the steps, 2 runs (93 atoms): 592 to 953 s each on 16 vCPUs (AMD EPYC).", "rev-vdW-DF2 relaxation of a slab in our DFT code (80 atoms): 67 s on 16 vCPUs (Intel Xeon).", "rev-vdW-DF2 single point on a slab in our DFT code, with a search for lower electronic states, 3 runs (80 to 93 atoms): 36 to 866 s each on 16 vCPUs (AMD EPYC, Intel Xeon).", "r²SCAN+rVV10 single point on a slab in our DFT code, with a search for lower electronic states, 2 runs (80 to 93 atoms): 157 to 828 s each on 16 vCPUs (AMD EPYC, Intel Xeon).", "optB88-vdW single point on a slab in our DFT code, with a search for lower electronic states, 2 runs (80 to 93 atoms): 63 to 129 s each on 16 vCPUs (AMD EPYC, Intel Xeon).", "RPBE single point on a slab in our DFT code, with a search for lower electronic states, 2 runs (80 to 93 atoms): 66 to 153 s each on 16 vCPUs (AMD EPYC, Intel Xeon).", "searches for saddles and their ends with a learned potential, and not DFT (93 atoms): 15 s on one shared H100.", "rev-vdW-DF2 force constants of an adsorbate by finite differences in our DFT code, 3 runs (93 atoms): 532 to 654 s each on 16 vCPUs (AMD EPYC, Intel Xeon)."]}